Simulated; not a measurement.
{"formula": "MgPdAl2", "space_group": "Cmcm", "property": "optical response and colour of a metal", "method": {"name": "r²SCAN", "program": "dft", "known_error": "In our tests on 21 metals, its reflectance near 633 nm missed the measured one by 4 percentage points in the median, but by 19 to 28 in copper, TiN and AuAl₂, and in an earlier test by 38 in VN."}, "notes": ["The spectrum is that of independent particles, without local fields or spin–orbit coupling. The free electrons' damping isn't calculated, but taken as 0.1 eV. The transitions between bands are smeared by 0.1 eV, and their lifetimes, which would smooth peaks and dips, are left out.", "A reflectance is a flat surface's at normal incidence, and the colour is that of its mirror reflection in daylight. They and ε are means over polarisations. The film is free-standing and has that mean ε, and the sunlight is AM1.5G. The sphere is far smaller than the wavelength, and a value for a range is a mean over photon energy. The dip is the lowest clear local minimum from 390 to 750 nm, and its place is only rough.", "The lowest plasmon is taken as the first energy at which ε₁ rises through zero with an ε₂ under 2, or under 5 if that zero is sharp. The strongest peak of energy loss can lie far higher. Over 8 eV ε₁ often grazes zero, so the plasmon can be many eV wide, and another zero could have counted. Its energy hasn't been tested against measurement."], "values": {"unscreened_plasma_energy_of_free_electrons_eV": 6.06, "least_unscreened_plasma_energy_over_polarisations_eV": 4.68, "polarisation_of_plasmon_and_onset": "along a", "lowest_plasmon_eV": 15.59, "interband_onset_eV": null, "reflectance_percent": {"450 nm": 52, "550 nm": 56, "633 nm": 63, "650 nm": 66}, "permittivity_at_633_nm": {"ε1": -7.2, "ε2": 11}, "dip_in_reflectance": {"wavelength_nm": 500, "reflectance_percent": 51}, "interband_ε2": {"0.5 eV": 82, "0.75 eV": 52, "1 eV": 32, "1.25 eV": 23, "1.5 eV": 17, "2 eV": 11, "3 eV": 15, "5 eV": 4.4}, "plasmonic_quality_−ε1/ε2_at_633_nm": 0.64, "colour_CIELAB": {"L*": 80, "a*": 5, "b*": 4, "C*": 6}, "sunlight_absorbed_by_an_opaque_piece_percent": 31, "daylight_through_a_10_nm_film_percent": 32, "width_of_hyperbolic_range_eV": 0.0, "absorption_of_a_small_sphere_in_water_um2_per_um3": {"400 to 700 nm": 18, "700 to 1350 nm": 3.7}, "mean_interband_ε2_from_800_to_2500_nm": 37}, "structure": {"cell": {"a": 4.051, "b": 9.196, "c": 7.358}, "sites": [["Mg", "4c", 0, 0.0653, 0.25], ["Pd", "4c", 0, 0.7787, 0.25], ["Al", "8f", 0, 0.3545, 0.0556]], "relaxed_in": "r²SCAN", "starting_structure": "a calculated one from the Alexandria database"}, "ground_state": {"method": "r²SCAN", "program": "dft", "energy_above_hull_meV_per_atom": 5, "magnetic_order": "none"}, "notes_on_the_results": {"notes": ["The free electrons' plasma energy is 6.06 eV (6.7 along a, 4.7 along b and 6.6 along c). The plasmon is given for light polarised along a, where the crystal conducts best. With the transitions between bands, the lowest plasmon lies at 15.59 eV, where that polarisation's ε₁ rises through zero and ε₂, with the free electrons' part, is 0.59.", "Up to 8 eV, the mean ε₂ of the transitions between bands has a local peak of 16 at 3.1 eV. For light polarised along a, the ε₂ of the transitions between bands is already over 1 at 0.3 eV, the lowest energy that is looked at, so no onset is given. A clear window, in which it stays under 1 just above the plasmon, is looked for only where the plasmon lies under 5 eV.", "At 633 nm, by axis, ε is −6.2 + 9.8i along a, −0.90 + 16i along b and −14 + 7.5i along c. Depending on the polarisation, it reflects 59% along a, 51% along b and 80% along c, a contrast of 29 points.", "The absorption of a small sphere of it in water has no strong, clear peak between 0.5 and 5 eV, but rises to 116 μm² per μm³ by 5 eV. The sphere's plasmon needs ε₁ near −3.5 and a small ε₂.", "From 2.01 eV to 2.20 eV, ε₁ is negative for one polarisation and positive for another. But to count as hyperbolic it has to be larger in size than ε₂ in both, and no such range is 0.05 eV wide. Within that stretch it comes nearest at 2.08 eV, where ε is −3.4 + 11i along a, 0.67 + 18i along b and −11 + 7.0i along c.", "The remaining notes are on the crystal's structure and ground state.", "Another structure of this formula, one from Alexandria in space group Pnma, lies 5 meV per atom below the crystal."]}, "run_times": {"this_property": ["r²SCAN single point with independent-particle optics (8 atoms, 480 k-points, 240-point k-mesh for the optics, 87 bands, k·p interpolation between the k-points): 68 s on 4 vCPUs (AMD EPYC)."]}}